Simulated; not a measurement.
{"formula": "C22H24CuN4O4", "space_group": "P-1", "property": "magnetic ground state among collinear orders", "method": {"name": "r²SCAN+rVV10", "program": "dft", "known_error": "On insulators without a U in our tests, it told rightly whether a magnet has a net moment or is an antiferromagnet in 124 of 135, missed measured ordered moments by 0.4 μB on average, and gave an order to 9 of 22 that really have none. Its competing phases and elements may have used one too. Put on one zero, their energies agreed within 0.13 meV per atom in nine of ten, but about one magnetic run in fifty ended in another state."}, "notes": ["The moments are spins alone, and a site's is that within a sphere whose radius is about 0.4 of its atom's shortest bond.", "A label such as N1 counts that element's sites, in the structure's order.", "r²SCAN binds monovalent Cu in oxides too weakly against divalent Cu and the metal, by about 0.1 eV for each Cu atom in our test against measurement. So it makes Cu₂O unstable against CuO and Cu, though the real one is stable.", "Without a U, the gap in r²SCAN+rVV10 of a compound with moments on an open d shell can be several times too narrow."], "caution": "Some of these results are doubtful; see the notes after them.", "structure": {"cell": {"a": 7.261, "b": 8.252, "c": 8.762, "alpha": 81.04, "beta": 84.85, "gamma": 73.98}, "sites": [["N", "2i", 0.2646, 0.86, 0.992], ["N", "2i", 0.4297, 0.2354, 0.9509], ["H", "2i", 0.0639, 0.7452, 0.4919], ["H", "2i", 0.1125, 0.3568, 0.539], ["H", "2i", 0.1367, 0.7337, 0.7468], ["H", "2i", 0.1794, -0.0145, 0.4884], ["H", "2i", 0.1672, 0.4782, 0.1281], ["H", "2i", 0.2346, 0.1491, 0.3541], ["H", "2i", 0.2917, 0.5791, 0.3385], ["H", "2i", 0.3052, 0.2514, 0.8947], ["H", "2i", 0.3674, 0.5196, 0.6021], ["H", "2i", 0.3681, 0.9359, 0.1814], ["H", "2i", 0.4153, 0.0069, 0.6653], ["H", "2i", 0.4661, 0.1803, 0.5397], ["Cu", "1a", 0, 0, 0], ["C", "2i", 0.0555, 0.1803, 0.7299], ["C", "2i", 0.0752, 0.2355, 0.5573], ["C", "2i", 0.2263, 0.102, 0.4778], ["C", "2i", 0.287, 0.6897, 0.7718], ["C", "2i", 0.3164, 0.4289, 0.1568], ["C", "2i", 0.3575, 0.7493, 0.8888], ["C", "2i", 0.388, 0.4851, 0.2741], ["C", "2i", 0.3964, 0.8631, 0.0857], ["C", "2i", 0.4173, 0.5721, 0.6916], ["C", "2i", 0.4235, 0.062, 0.5432], ["C", "2i", 0.4478, 0.3112, 0.0759], ["O", "2i", 0.0007, 0.045, 0.7712], ["O", "2i", 0.0938, 0.2643, 0.8243]], "relaxed_in": "r²SCAN+rVV10", "starting_structure": "a measured one from the Crystallography Open Database"}, "values": {"magnetic_order": "ferromagnetic", "kind_of_order_is_decided_in_this_method": false, "net_moment_μB_per_formula_unit": 1.0, "magnetisation_T": 0.023, "site_moments_μB": {"N1": 0.05, "Cu": 0.65, "O1": 0.07}, "list_of_orders": [{"order": "spins opposed in all of the Cu–Cu pairs at 7.26 Å, all at 8.25 Å and none at 8.76 Å", "energy_meV_per_magnetic_atom": -0.1}, {"order": "spins opposed in all of the Cu–Cu pairs at 7.26 Å, all at 8.25 Å and all at 8.76 Å", "energy_meV_per_magnetic_atom": -0.1}, {"order": "spins opposed in all of the Cu–Cu pairs at 7.26 Å, none at 8.25 Å and none at 8.76 Å", "energy_meV_per_magnetic_atom": -0.1}, {"order": "spins opposed in all of the Cu–Cu pairs at 7.26 Å, none at 8.25 Å and all at 8.76 Å", "energy_meV_per_magnetic_atom": -0.1}, {"order": "parallel spins", "energy_meV_per_magnetic_atom": 0}]}, "ground_state": {"method": "r²SCAN+rVV10", "program": "dft", "energy_above_hull_meV_per_atom": 148}, "notes_on_the_results": {"notes": ["By their coarse meshes of k-points, the list's energies can be several meV off.", "Its volume ends 6% smaller than in the measured structure from which it began. The calculation leaves out thermal and zero-point expansion.", "The magnetic order is undecided, since the lowest states are too close to rank with confidence. One of them has opposed spins and no net moment, and the values are for another. The spins lie 7.3 Å or more apart and hardly couple, so they would be paramagnetic at all but the lowest temperatures.", "This is the lowest state found from nine collinear starts. The list's distances and energies, per Cu, are from rougher runs with fewer k-points, on the structure relaxed from parallel spins. With the full k-points, and relaxed only where that promised a gain, the best other state lies within 0.1 meV per Cu of it. The list leaves out further states, from 0.0 up."]}}